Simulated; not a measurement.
{"formula": "CaMo2O4", "space_group": "Pmmn", "property": "effective masses", "method": {"name": "r²SCAN+U without spin–orbit coupling or phonons, as the bare bands' conductivity masses, averaged over each edge's carriers at 300 K", "program": "The DFT code and BoltzTraP2 26.3.1"}, "notes": ["A carrier's mass is the harmonic mean over directions.", "The distance to the next band is the least at one k-point, among the states within 0.1 eV of the edge.", "The moments are held in their order, which a real crystal may have lost at 300 K. Another order, even of nearly the same energy, can halve or double a heavy mass.", "These masses can depend strongly on the U, and with the same U two codes differed by a quarter in one of our tests. Real carriers in such a crystal may hop as small polarons, which are left out.", "Coordinates of k are in the reciprocal axes of the conventional cell.", "The remaining notes are on the crystal's structure and ground state.", "The gap in r²SCAN+U may be too narrow, but a U on Mo or W can also open a gap in a crystal that is really a metal.", "r²SCAN+U can choose the wrong magnetic order, or give one to a crystal that really has none."], "caution": "Some of these results are doubtful; see the notes after them.", "values": {"electron_mass_mₑ": 1.1, "electron_masses_by_direction_mₑ": {"along b": 0.81, "along a": 1.1, "along c": 1.5}, "electron_density_of_states_mass_mₑ": 0.92, "effective_density_of_conduction_states_at_300_K_per_cm3": 2.2e+19, "conduction_bottom_at": "Γ", "distance_to_the_next_conduction_band_of_its_spin_eV": 0.26, "hole_mass_mₑ": 4.7, "hole_masses_by_direction_mₑ": {"along a": 2.2, "along c": 9.0, "along b": 16}, "hole_density_of_states_mass_mₑ": 7.5, "effective_density_of_valence_states_at_300_K_per_cm3": 5.1e+20, "valence_top_at": "near k = (0.5, 0.47, 0.2)", "distance_to_the_next_valence_band_of_its_spin_eV": 0.0}, "structure": {"origin_choice": 2, "cell": {"a": 6.117, "b": 11.341, "c": 5.422}, "sites": [["Ca", "2a", 0.25, 0.25, 0.1504], ["Ca", "2b", 0.25, 0.75, 0.4701], ["Mo", "4c", 0, 0, 0], ["Mo", "4e", 0.25, 0.0117, 0.5161], ["O", "4e", 0.25, 0.1083, 0.8502], ["O", "4e", 0.25, 0.593, 0.1949], ["O", "8g", 0.0035, 0.6078, 0.6686]], "relaxed_in": "r²SCAN+U (U = 2.7 eV on Mo)", "starting_structure": "a calculated one from the Materials Project"}, "ground_state": {"method": "r²SCAN+U", "program": "dft", "energy_above_hull_meV_per_atom": 60, "magnetic_order": "antiferromagnetic"}, "notes_on_the_results": {"notes": ["HSE06 puts the conduction bottom near k = (0.5, 0.46, 0.27), so the electrons' masses may differ from these.", "HSE06 puts the valence top near k = (0.5, 0.46, 0.27), so the holes' masses may differ from these.", "The remaining notes are on the crystal's structure and ground state.", "The crystal lies 60 meV per atom above another structure of this formula, one from the Materials Project in space group Pnma.", "In its magnetic order, a distortion shifts atoms by up to 0.09 Å, which is averaged out in the structure that is given.", "A U works against bonds between atoms of Mo or W, and favours moments in their place: in our tests with r²SCAN, it removed the pairs of MoO₂'s measured structure, and took the real La₂Mo₂O₇ from 9 to 67 meV per atom above the hull. Here such atoms have moments and lie near enough to bond, so those moments, the structure and any gap may be false, and the crystal may seem more stable than it is."], "on_the_method": {"known_error": "We have no test on magnets or on bands as narrow as its holes', whose masses depend strongly on the functional and the U, and whose real carriers often hop as small polarons."}}, "run_times": {"this_property": ["r²SCAN+U single point with band energies, 6 runs (28 atoms, 96 k-points, spin-polarised): from 72 s (bands at 46 k-points) to 5.9 min (bands at 320 k-points) on 16 vCPUs (AMD EPYC), summing to 19 min.", "BoltzTraP2, band interpolation and Boltzmann transport (28 atoms, 22 bands, 550 irreducible k-points): 8 s on 4 vCPUs (Intel Xeon).", "Together these used 5.2 vCPU-hours."]}}